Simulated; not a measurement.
{"formula": "VO2", "space_group": "C2/m", "property": "Bader charges", "method": {"name": "r²SCAN+U (U = 1 eV on V), with Bader's analysis of the density", "program": "our DFT code", "known_error": "In our tests on over 100 crystals, our DFT code's and VASP's mean charges of an element differed by 0.01 e in the median, and by about 0.3 e at most, in perchlorates, where our DFT code's match a calculation with all the electrons."}, "notes": ["A Bader charge is not an oxidation state: in a salt it's usually smaller, and in an alloy it also counts how the atoms share the space.", "Our own script averages the atoms' charges, and gives any maximum of the density on a bond between two like atoms of a non-metal or metalloid to those atoms.", "The remaining notes are on the crystal's structure and ground state.", "A crystal with this formula and space group has been made, but this one began from another, predicted structure, and needn't have the same arrangement of atoms.", "r²SCAN+U can choose the wrong magnetic order, or give one to a crystal that really has none.", "A U can give moments to a compound with one d electron that really has none, as it does the metal SrVO₃, and VO₂, whose ions really pair."], "caution": "The crystal's structure or ground state is in some doubt; see the notes after the results.", "structure": {"cell": {"a": 10.151, "b": 3.831, "c": 3.633, "beta": 109.94}, "sites": [["V", "4i", 0.1346, 0, 0.3434], ["O", "4i", 0.0869, 0, 0.8354], ["O", "4i", 0.3286, 0, 0.5717]], "relaxed_in": "r²SCAN+U (U = 1 eV on V)", "starting_structure": "a calculated one from the Alexandria database"}, "values": {"mean_charges_e": {"V": 2.21, "O": -1.11}, "mean_basin_volumes_Å3": {"V": 7.1, "O": 13.1}}, "ground_state": {"method": "r²SCAN+U", "program": "our DFT code", "energy_above_hull_meV_per_atom": 18, "magnetic_order": "ferromagnetic"}, "notes_on_the_results": {"notes": ["The remaining notes are on the crystal's structure and ground state.", "The crystal lies 18 meV per atom above another structure of this formula, one from our own calculations in space group P2_1/c.", "Another structure of this formula, a measured one (COD 3000344) in space group P2_1/c, lies 9 meV per atom below the crystal.", "The gap depends on the magnetic order: on the k-points of the final runs in r²SCAN+U, an order with opposed spins at +10.1 meV per V has a gap about 0.5 eV wider than the given order's."]}, "run_times": {"this_property": ["Our DFT code, r²SCAN+U single point with Bader charges (6 atoms, 576 k-points, spin-polarised): 35 s on 4 vCPUs (AMD EPYC)."]}}